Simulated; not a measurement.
{"step": "CH3C* + O* → CH2C* + OH*", "face": "Rh(100)", "about": "Part of a network of reactions for the thermal atomic layer deposition of Rh on itself. The slab was cut from the crystal at rev-vdW-DF2's lattice (a = 3.811 Å), and is 7.6 Å thick, with its lowest 60% of atoms held. In rev-vdW-DF2 its surface energy is 14% above that of the lowest face that was tried, (111). In rev-vdW-DF2's tests of this slab with Cl, CO and an adatom, a finer k-mesh than the energies' moved an energy of adsorption by up to 0.01 eV (0.6%), a wider cell (where the site was the same) by 0.007 eV (0.4%), and more held layers by 0.02 eV (1.1%), where the percentages are of those energies' mean size.", "method": "Plane-wave PAW DFT in our DFT code. rev-vdW-DF2 made the structures and vibrations, from starts that learned potentials proposed, and r²SCAN+rVV10, optB88-vdW and RPBE are single points on those structures. optB88-vdW is close kin to rev-vdW-DF2, so their agreement shows little, and RPBE has no dispersion, so it binds large fragments too weakly. A star marks what is adsorbed. Each fragment is alone in its cell on a clean face, where a film that grows is crowded and rough. Energies are electronic, with no zero-point energy unless they say so. The slab is Rh80, with its lowest 48 atoms held, in a cell of 1.16 nm² by 25 Å, with a dipole correction. Its k-mesh is 2×2 shifted for structures and 3×3 for energies, which are extrapolated from a Gaussian smearing of 0.2 eV. Each energy had a search for lower electronic states. rev-vdW-DF2's also tested for a magnet, and the other methods have spin only where it found one. Wavenumbers are with the slab held still, so by the reduced mass the stretch of a bond to one of its atoms is too low, by up to about half where that atom is much the lighter. Reactants and products are each at their lowest found, and apart, from runs that aren't among those timed here. Atoms count as bonded within 1.22 times the sum of their covalent radii plus 0.1 Å, and hollows of different stacking aren't told apart.", "search": "The learned potential PET-MAD began 18 scans and 40 guesses with the bonds half made, and refined the lowest, which it also tried at 24 other places. Another learned potential climbed from 32 copies of the lowest tops. DFT tried 2 of the lowest paths, and a lower one may exist. Moves between sites and conformers are taken to be faster than the step. One calculator jumped between all these structures, which is the likely cause of any warning on its trajectory's energy.", "known_errors": ["Against 15 barriers of small molecules on Ru, Rh, Ir and NiAl, derived from measurements (three are those of functionals that match molecular beams, one of them RPBE), the mean absolute error was 0.41 eV (46% of the mean size) in rev-vdW-DF2, 0.50 (55%) in r²SCAN+rVV10, 0.35 (39%) in optB88-vdW and 0.16 (18%) in RPBE. On average rev-vdW-DF2 put the 7 from the gas 0.56 eV (77%) too low, the 5 splittings on the surface 0.29 eV (31%) too low and the 3 recombinations 0.28 eV (22%) too high. In rev-vdW-DF2, 29 differences between them of over 0.2 eV (0.87 on average) were 58% off, and 86% had the right sign. So rev-vdW-DF2 missed our pass mark (0.2 eV and 25%, with differences under 50% off and 85% right in sign). RPBE met it. Trends between faces are barely tested. No measured case had a halogen, a precursor or a large ligand, or was on Mo or a silicide.", "A random 162 steps were searched again on PET-MAD alone, about three times as hard and from another seed. In rev-vdW-DF2 its top was over 0.1 eV lower (about 14% of a typical barrier) in 24, and that much higher in 11. Only 10 of the lower ones were converged saddles that lead to the products, and those were at most 0.5 eV lower.", "As a test of the program alone, VASP made r²SCAN+rVV10 single points on the same structures for 1099 steps of smaller fragments without spin. Its barriers differed from our DFT code's by a mean 0.004 eV (0.6% of their mean size), and by at most 0.03."], "outcome": "The top is a saddle that was converged on DFT's forces, with a negative curvature along its mode. DFT relaxations from its two sides gave the structures before and after it. Those could stop at 0.05 eV/Å, so either may be a shelf and no true minimum.", "top_above_the_reactants_eV": {"rev-vdW-DF2": 1.3, "r²SCAN+rVV10": 1.38, "optB88-vdW": 1.37, "RPBE": 1.4, "range": "0.10 eV, 7% of their mean size (0.08 eV without RPBE)"}, "reaction_energy_eV": {"rev-vdW-DF2": 0.11, "r²SCAN+rVV10": 0.09, "optB88-vdW": 0.13, "RPBE": 0.13, "range": "0.04 eV, 35% of their mean size (0.04 eV without RPBE)", "signs": "agree"}, "rates": {"about": "By transition-state theory, at kT/h over the highest in free energy of the top and the two sides, with no tunnelling, diffusion or count of equivalent paths. Where two fragments meet, a constant is per site, and is to be multiplied by both coverages. The adsorbate's atoms vibrate harmonically on a rigid slab, with imaginary modes and those under 50 cm⁻¹ raised to that, which understates the entropy of what is loosely bound.", "°C": [200, 300, 400], "forward": {"rev-vdW-DF2_zero_point_change_to_the_top_eV": -0.14, "rev-vdW-DF2_prefactor_over_the_top_at_300_°C_per_s": "4.9e+11", "log10_rate_constant_per_s": {"rev-vdW-DF2": [-0.6, 1.5, 3.1], "r²SCAN+rVV10": [-1.5, 0.8, 2.4], "optB88-vdW": [-1.4, 0.9, 2.5], "RPBE": [-1.7, 0.6, 2.3], "range": [1.1, 0.9, 0.8], "range_without_RPBE": [0.9, 0.7, 0.7]}}, "backward": {"rev-vdW-DF2_zero_point_change_to_the_top_eV": -0.16, "rev-vdW-DF2_prefactor_over_the_top_at_300_°C_per_s": "3.4e+12", "log10_rate_constant_per_s": {"rev-vdW-DF2": [1.5, 3.5, 4.8], "r²SCAN+rVV10": [0.4, 2.5, 4.1], "optB88-vdW": [1.0, 3.0, 4.4], "RPBE": [0.6, 2.7, 4.2], "range": [1.1, 1.0, 0.7], "range_without_RPBE": [1.1, 1.0, 0.7]}}}, "in_rev-vdW-DF2": {"apart": {"CH3C*": "C to 4 Rh", "O*": "O to 4 Rh", "CH2C*": "C to 4 Rh; C to 1 Rh", "OH*": "O to 2 Rh"}, "along_the_path": {"before": {"eV_against_the_top_on_the_structures_mesh": -1.15, "parting_C2–H5_Å": 1.1, "forming_H5–O6_Å": 3.63, "bonded": "C to 4 Rh; O to 2 Rh"}, "top": {"eV_against_the_top_on_the_structures_mesh": 0.0, "parting_C2–H5_Å": 1.43, "forming_H5–O6_Å": 1.41, "bonded": "C to 4 Rh; C to 1 Rh; O to 2 Rh"}, "after": {"eV_against_the_top_on_the_structures_mesh": -1.12, "parting_C2–H5_Å": 2.76, "forming_H5–O6_Å": 0.98, "bonded": "C to 4 Rh; C to 1 Rh; O to 2 Rh"}}, "at_the_top": {"bonds_to_the_slab_Å": {"C1–Rh(s)": [2.08, 2.09, 2.1, 2.15], "C2–Rh(s)": [2.31], "O6–Rh(s)": [1.97, 1.98]}, "own_bonds_Å": {"C1–C2": 1.47, "C2–H3": 1.1, "C2–H4": 1.1}, "bader_charge_e": -0.99, "bader_charges_e": {"C1": -0.41, "C2": -0.2, "H3": 0.08, "H4": 0.06, "H5": 0.3, "O6": -0.82}, "work_function_eV": {"clean": 5.37, "with_it": 5.16}, "d_band_centre_of_the_bonded_atoms_when_clean_eV": -1.69, "largest_move_of_a_slab_atom_Å": 0.13, "wavenumbers_cm-1": "1553i 164 210 298 336 355 381 413 496 519 813 952 1058 1171 1233 1379 2920 3001", "structure_Å": "C1 0.00 0.00 0.97; C2 -0.29 -0.90 2.10; H3 0.60 -1.21 2.68; H4 -1.12 -0.64 2.76; H5 -0.35 -2.26 1.69; O6 -0.02 -3.61 1.45; Rh(s) -1.31 1.34 0.06; Rh(s) -1.34 -1.34 0.09; Rh(s) 1.35 1.34 0.08; Rh(s) 1.41 -1.29 -0.02; Rh(s) -1.38 -4.05 0.10; Rh(s) 1.39 -4.00 0.12"}}, "run_times": ["a search for a fragment's poses with the learned potential PET-MAD (85 atoms): 274 s on 16 vCPUs (Intel Xeon).", "a search for a step's saddles with the learned potential PET-MAD (86 atoms): 1,066 s on 16 vCPUs (Intel Xeon).", "rev-vdW-DF2 search for a saddle and its ends in our DFT code, with the learned potential PET-MAD choosing the steps (86 atoms): 802 s on 16 vCPUs (AMD EPYC).", "rev-vdW-DF2 relaxation of a slab in our DFT code (80 atoms): 67 s on 16 vCPUs (Intel Xeon).", "rev-vdW-DF2 single point on a slab in our DFT code, with a search for lower electronic states, 3 runs (80 to 86 atoms): 36 to 798 s each on 16 vCPUs (AMD EPYC, Intel Xeon).", "r²SCAN+rVV10 single point on a slab in our DFT code, with a search for lower electronic states, 2 runs (80 to 86 atoms): 157 to 242 s each on 16 vCPUs (AMD EPYC).", "optB88-vdW single point on a slab in our DFT code, with a search for lower electronic states, 2 runs (80 to 86 atoms): 92 to 129 s each on 16 vCPUs (AMD EPYC, Intel Xeon).", "RPBE single point on a slab in our DFT code, with a search for lower electronic states, 2 runs (80 to 86 atoms): 87 to 153 s each on 16 vCPUs (Intel Xeon).", "searches for saddles and their ends with a learned potential, and not DFT (86 atoms): 20 s on one shared H100.", "rev-vdW-DF2 force constants of an adsorbate by finite differences in our DFT code (86 atoms): 714 s on 16 vCPUs (AMD EPYC)."]}